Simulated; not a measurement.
{"formula": "Cs4U3NpS12", "space_group": "Im-3m", "property": "band gap", "method": {"name": "HSE06, without phonons or spin–orbit coupling", "program": "dft", "known_error": "We have no test on such magnets, and in our tests on four magnetic dioxides of actinides HSE06 missed the measured gap by 0.3 eV on average."}, "notes": ["Whether the gap is direct is left open, since the calculated cell is nearly 4 copies of a smaller one, whose bands it folds together.", "HSE06 with spin–orbit coupling isn't set up here for magnets.", "Spin–orbit coupling, which is left out, splits a partly filled f shell, and may change this gap markedly.", "The remaining notes are on the crystal's structure and ground state.", "A partly filled 5f shell has several states in r²SCAN, and a calculation can end in one that is up to 0.1 eV per atom above the lowest, with another gap and another ranking of the magnetic orders.", "The ground state's moments on uranium and neptunium are the spins alone, without the orbital moments that spin–orbit coupling brings. The real moments on uranium and neptunium, and their order, may be quite different, or they may vanish.", "r²SCAN puts the filled 5f levels of uranium and neptunium too high and the empty ones too low, so the real gap may be much wider than r²SCAN's.", "The ground state's two gaps alone don't show whether spin–orbit coupling has inverted the bands.", "r²SCAN+rVV10 can choose the wrong magnetic order, or give one to a crystal that really has none."], "caution": "The crystal's structure or ground state is in some doubt; see the notes after the results.", "structure": {"cell": {"a": 10.444}, "sites": [["Cs", "8c", 0.25, 0.25, 0.25], ["U", "6b", 0, 0.5, 0.5], ["Np", "2a", 0, 0, 0], ["S", "12d", 0.25, 0, 0.5], ["S", "12e", 0.2555, 0, 0]], "relaxed_in": "r²SCAN+rVV10", "starting_structure": "a calculated one from the Alexandria database"}, "values": {"band_gap_eV": 1.33, "gap_type": null, "least_direct_gap_eV": null, "band_gap_with_spin_orbit_eV": null}, "ground_state": {"method": "r²SCAN+rVV10", "program": "dft", "energy_above_hull_meV_per_atom": 0, "band_gap_eV": 0.65, "band_gap_with_spin_orbit_eV": 0.43, "magnetic_order": "ferrimagnetic", "kind_of_order_is_decided_in_this_method": false}, "notes_on_the_results": {"notes": ["The remaining notes are on the crystal's structure and ground state.", "The magnetic order is undecided, since the lowest states are too close to rank with confidence.", "A distortion to a lower symmetry shifts atoms by up to 0.05 Å, which is averaged out in the structure that is given."]}, "run_times": {"this_property": ["HSE06 single point with band energies, with its SCF unconverged (20 atoms, 16 k-points, bands at 2 k-points, spin-polarised): 96 s on 16 vCPUs (Intel Xeon).", "HSE06 single point with band energies (20 atoms, 16 k-points, bands at 2 k-points, spin-polarised): 5.8 min on 16 vCPUs (Intel Xeon).", "HSE06 single point with band energies (20 atoms, 16 k-points, bands at 2 k-points, spin-polarised): 4.9 min on 32 vCPUs (Intel Xeon).", "PBEsol+U single point, 6 runs (20 atoms, 4 k-points, spin-polarised): 52 s to 3.4 min each on 4 vCPUs (Intel Xeon), summing to 9.1 min.", "PBEsol+U search for the lowest filling of the orbitals (20 atoms, 4 k-points, spin-polarised, light settings): 5.5 min on 4 vCPUs (Intel Xeon).", "Together these used 5.6 vCPU-hours."]}}